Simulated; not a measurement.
{"series": "Ions by the loss of I from CBrIX, in the gas", "what_changes": "the ligand X", "about": "These values are gathered from the members' own records, and the series may have further members that aren't given here. A pair of members is compared in the methods that have both. The methods disagree on it if two put it in opposite orders, each by more than any stated margin, and it's otherwise too close to tell if one is within that margin. Signs are counted likewise. A percentage is null where the mean size is within the margin. Agreement between methods doesn't show that they're right.", "quantities": [{"quantity": "the threshold at 0 K of dissociative attachment, with the electron on what is lost, in eV", "methods_and_checks": ["A threshold is the least energy that an electron has to bring for the parts at rest, with no barrier or resonance calculated, and a negative one means that the step gives out energy. Single points in PySCF, in a triple-zeta basis with diffuse functions (quadruple zeta for CCSD(T)), on ωB97X-D3(BJ) structures, with a shared spin–orbit shift and, unless the value is vertical, zero-point energy. A member may never have been made. Each ion has the lowest form that any start reached. Other isomers weren't searched for, and may lie lower. Thresholds of attachment aren't checked against measurements."], "members": [{"member": "e⁻ + CHBrI → CHBr + I⁻ (X = H)", "note": "The methods disagree on the spin of CHBr: the triplet is lower in PBE0-D3(BJ), by up to 0.05 eV. The relaxed CHBr is taken as the singlet in every method. In the reference determinant of CCSD(T), CHBr is a mixture of spins (⟨S²⟩ is 0.43, against 0.00 for a pure singlet), which makes CCSD(T) less sure.", "ωB97M-V": -0.63, "PBE0-D3(BJ)": -0.28, "r²SCAN-D4": -0.47, "B2GP-PLYP-D3(BJ)": -0.44, "CCSD(T)": -0.58}, {"member": "e⁻ + CFBrI → CFBr + I⁻ (X = F)", "ωB97M-V": -1.76, "PBE0-D3(BJ)": -1.41, "r²SCAN-D4": -1.46, "B2GP-PLYP-D3(BJ)": -1.54, "CCSD(T)": -1.73}, {"member": "e⁻ + CClBrI → CClBr + I⁻ (X = Cl)", "ωB97M-V": -1.35, "PBE0-D3(BJ)": -1.06, "r²SCAN-D4": -1.17, "B2GP-PLYP-D3(BJ)": -1.15, "CCSD(T)": -1.36}], "agreement": {"margin": 0.05, "all methods": {"on_each_member's_sign": {"agree": 3, "disagree": 0}, "on_each_pair's_order": {"agree": 3, "disagree": 0}}, "PBE0-D3(BJ) against ωB97M-V": {"on_each_member's_sign": {"agree": 3, "disagree": 0}, "on_each_pair's_order": {"agree": 3, "disagree": 0}, "mean_difference": 0.33, "mean_absolute_difference_as_percent_of_the_mean_size": 26.5, "mean_absolute_difference_in_changes_between_members_as_percent_of_their_mean_size": 5.3}, "r²SCAN-D4 against ωB97M-V": {"on_each_member's_sign": {"agree": 3, "disagree": 0}, "on_each_pair's_order": {"agree": 3, "disagree": 0}, "mean_difference": 0.213, "mean_absolute_difference_as_percent_of_the_mean_size": 17.1, "mean_absolute_difference_in_changes_between_members_as_percent_of_their_mean_size": 12.4}, "B2GP-PLYP-D3(BJ) against ωB97M-V": {"on_each_member's_sign": {"agree": 3, "disagree": 0}, "on_each_pair's_order": {"agree": 3, "disagree": 0}, "mean_difference": 0.203, "mean_absolute_difference_as_percent_of_the_mean_size": 16.3, "mean_absolute_difference_in_changes_between_members_as_percent_of_their_mean_size": 2.7}, "CCSD(T) against ωB97M-V": {"on_each_member's_sign": {"agree": 3, "disagree": 0}, "on_each_pair's_order": {"agree": 3, "disagree": 0}, "mean_difference": 0.0233, "mean_absolute_difference_as_percent_of_the_mean_size": 2.4, "mean_absolute_difference_in_changes_between_members_as_percent_of_their_mean_size": 5.3}}}, {"quantity": "the threshold at 0 K of dissociative ionisation, in eV", "methods_and_checks": ["A threshold is the least energy that an electron has to bring for the parts at rest, with no barrier or resonance calculated, and a negative one means that the step gives out energy. Single points in PySCF, in a triple-zeta basis with diffuse functions (quadruple zeta for CCSD(T)), on ωB97X-D3(BJ) structures, with a shared spin–orbit shift and, unless the value is vertical, zero-point energy. A member may never have been made. Each ion has the lowest form that any start reached. Other isomers weren't searched for, and may lie lower. The check that follows covers only the members that are marked as within it. On 16 measured thresholds of dissociative ionisation (of halomethanes, three hydrides and three carbonyls), ωB97M-V is off by a mean of 0.25 eV (2.1%), which passes the limit of 3% that was set beforehand, as do its trends."], "members": [{"member": "e⁻ + CHBrI → CHBr⁺ + I + 2 e⁻ (X = H)", "ωB97M-V": 11.29, "PBE0-D3(BJ)": 11.52, "r²SCAN-D4": 11.46, "B2GP-PLYP-D3(BJ)": 11.31, "CCSD(T)": 11.3}, {"member": "e⁻ + CFBrI → CFBr⁺ + I + 2 e⁻ (X = F)", "ωB97M-V": 11.01, "PBE0-D3(BJ)": 11.2, "r²SCAN-D4": 11.14, "B2GP-PLYP-D3(BJ)": 11.08, "CCSD(T)": 11.08}, {"member": "e⁻ + CClBrI → CClBr⁺ + I + 2 e⁻ (X = Cl)", "ωB97M-V": 10.55, "PBE0-D3(BJ)": 10.69, "r²SCAN-D4": 10.56, "B2GP-PLYP-D3(BJ)": 10.59, "CCSD(T)": 10.61}], "agreement": {"margin": 0.05, "all methods": {"on_each_member's_sign": {"agree": 3, "disagree": 0}, "on_each_pair's_order": {"agree": 3, "disagree": 0}}, "PBE0-D3(BJ) against ωB97M-V": {"on_each_member's_sign": {"agree": 3, "disagree": 0}, "on_each_pair's_order": {"agree": 3, "disagree": 0}, "mean_difference": 0.187, "mean_absolute_difference_as_percent_of_the_mean_size": 1.7, "mean_absolute_difference_in_changes_between_members_as_percent_of_their_mean_size": 12.2}, "r²SCAN-D4 against ωB97M-V": {"on_each_member's_sign": {"agree": 3, "disagree": 0}, "on_each_pair's_order": {"agree": 3, "disagree": 0}, "mean_difference": 0.103, "mean_absolute_difference_as_percent_of_the_mean_size": 0.9, "mean_absolute_difference_in_changes_between_members_as_percent_of_their_mean_size": 21.6}, "B2GP-PLYP-D3(BJ) against ωB97M-V": {"on_each_member's_sign": {"agree": 3, "disagree": 0}, "on_each_pair's_order": {"agree": 3, "disagree": 0}, "mean_difference": 0.0433, "mean_absolute_difference_as_percent_of_the_mean_size": 0.4, "mean_absolute_difference_in_changes_between_members_as_percent_of_their_mean_size": 6.8}, "CCSD(T) against ωB97M-V": {"on_each_member's_sign": {"agree": 3, "disagree": 0}, "on_each_pair's_order": {"agree": 3, "disagree": 0}, "mean_difference": 0.0467, "mean_absolute_difference_as_percent_of_the_mean_size": 0.4, "mean_absolute_difference_in_changes_between_members_as_percent_of_their_mean_size": 8.1}}}, {"quantity": "the threshold at 0 K of dissociative attachment, with the electron on what remains, in eV", "methods_and_checks": ["A threshold is the least energy that an electron has to bring for the parts at rest, with no barrier or resonance calculated, and a negative one means that the step gives out energy. Single points in PySCF, in a triple-zeta basis with diffuse functions (quadruple zeta for CCSD(T)), on ωB97X-D3(BJ) structures, with a shared spin–orbit shift and, unless the value is vertical, zero-point energy. A member may never have been made. Each ion has the lowest form that any start reached. Other isomers weren't searched for, and may lie lower. Thresholds of attachment aren't checked against measurements."], "members": [{"member": "e⁻ + CHBrI → CHBr⁻ + I (X = H)", "ωB97M-V": 0.88, "PBE0-D3(BJ)": 1.1, "r²SCAN-D4": 1.0, "B2GP-PLYP-D3(BJ)": 0.99, "CCSD(T)": 0.88}, {"member": "e⁻ + CFBrI → CFBr⁻ + I (X = F)", "ωB97M-V": -0.09, "PBE0-D3(BJ)": 0.16, "r²SCAN-D4": 0.05, "B2GP-PLYP-D3(BJ)": 0.02, "CCSD(T)": -0.05}, {"member": "e⁻ + CClBrI → CClBr⁻ + I (X = Cl)", "ωB97M-V": -0.14, "PBE0-D3(BJ)": 0.05, "r²SCAN-D4": -0.11, "B2GP-PLYP-D3(BJ)": -0.04, "CCSD(T)": -0.16}], "agreement": {"margin": 0.05, "all methods": {"on_each_member's_sign": {"agree": 1, "disagree": 1, "too_close_to_tell": 1}, "on_each_pair's_order": {"agree": 2, "disagree": 0, "too_close_to_tell": 1}}, "PBE0-D3(BJ) against ωB97M-V": {"on_each_member's_sign": {"agree": 1, "disagree": 1, "too_close_to_tell": 1}, "on_each_pair's_order": {"agree": 2, "disagree": 0, "too_close_to_tell": 1}, "mean_difference": 0.22, "mean_absolute_difference_as_percent_of_the_mean_size": 59.5, "mean_absolute_difference_in_changes_between_members_as_percent_of_their_mean_size": 5.9}, "r²SCAN-D4 against ωB97M-V": {"on_each_member's_sign": {"agree": 2, "disagree": 0, "too_close_to_tell": 1}, "on_each_pair's_order": {"agree": 2, "disagree": 0, "too_close_to_tell": 1}, "mean_difference": 0.0967, "mean_absolute_difference_as_percent_of_the_mean_size": 26.1, "mean_absolute_difference_in_changes_between_members_as_percent_of_their_mean_size": 10.8}, "B2GP-PLYP-D3(BJ) against ωB97M-V": {"on_each_member's_sign": {"agree": 1, "disagree": 0, "too_close_to_tell": 2}, "on_each_pair's_order": {"agree": 2, "disagree": 0, "too_close_to_tell": 1}, "mean_difference": 0.107, "mean_absolute_difference_as_percent_of_the_mean_size": 28.8, "mean_absolute_difference_in_changes_between_members_as_percent_of_their_mean_size": 1.0}, "CCSD(T) against ωB97M-V": {"on_each_member's_sign": {"agree": 2, "disagree": 0, "too_close_to_tell": 1}, "on_each_pair's_order": {"agree": 2, "disagree": 0, "too_close_to_tell": 1}, "mean_difference": 0.00667, "mean_absolute_difference_as_percent_of_the_mean_size": 5.4, "mean_absolute_difference_in_changes_between_members_as_percent_of_their_mean_size": 5.9}}}]}